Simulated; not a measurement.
{"formula": "K2Cu3(SeO3)4", "space_group": "P-1", "property": "surface energy and band edges", "of": {"face": "(0 1 -1)", "termination": "O, with Se at 1.62 Å beneath it as cut"}, "method": {"name": "r²SCAN on a slab, with HSE06 for the band edges that are marked so", "program": "dft", "known_error": "Magnets with a gap are untested, and on ten faces of other crystals ionisation energies were on average 0.8 eV too low in r²SCAN and 0.4 eV off in HSE06, and up to 1.7 and 1.1 too low."}, "notes": ["The slab was started in the crystal's magnetic order, and no other was tried at the face.", "The moments are sizes, for each element's outermost atoms, however deep those lie. Each is within a sphere whose radius is about 0.4 of its atom's shortest bond, so a change in that bond at the face changes the value by that alone.", "The cut isn't flat, but goes round some atoms.", "The slab's atoms weren't shaken in DFT, so any distortion that orders the orbitals at the face may have been missed. In our tests with a U on six faces whose ions have a choice of orbitals, shaking lowered two surface energies, by 12 and 23%.", "The slab is bare and stoichiometric. A learned potential (PET-OMat) chose its cut and starting positions, from which r²SCAN relaxed it, with its middle held. A reconstruction may have been missed.", "The remaining notes are on the crystal's structure and ground state.", "r²SCAN can choose the wrong magnetic order, or give one to a crystal that really has none."], "caution": "Some of these results are doubtful; see the notes after them.", "values": {"surface_energy_J_per_m2": 0.21, "ionisation_energy_eV": 5.68, "electron_affinity_eV": 4.52, "ionisation_energy_hse06_eV": 7.06, "electron_affinity_hse06_eV": 3.46, "gap_at_face_eV": 1.16, "tensile_surface_stress_averaged_over_directions_N_per_m": 0.7, "outer_atoms_move_out_from_slab_middle_A": {"O": -0.4}, "moment_within_spheres_of_topmost_atoms_μB": {"Cu": 0.63}, "their_moment_within_spheres_in_the_crystal_μB": {"Cu": 0.64}}, "structure": {"cell": {"a": 5.435, "b": 7.232, "c": 8.376, "alpha": 96.68, "beta": 108.44, "gamma": 92.81}, "sites": [["K", "2i", 0.1483, 0.5804, 0.2894], ["Cu", "1a", 0, 0, 0], ["Cu", "2i", 0.3971, 0.7424, 0.776], ["Se", "2i", 0.1983, 0.1352, 0.4186], ["Se", "2i", 0.427, 0.1885, 0.8728], ["O", "2i", 0.0508, 0.7245, 0.6101], ["O", "2i", 0.1148, 0.9707, 0.2421], ["O", "2i", 0.2714, 0.2128, 0.0308], ["O", "2i", 0.272, 0.7606, 0.9705], ["O", "2i", 0.3751, 0.3769, 0.7773], ["O", "2i", 0.4426, 0.2785, 0.3986]], "relaxed_in": "r²SCAN", "starting_structure": "a calculated one from the Materials Project", "slab": {"atoms": 126, "thickness_A": 17.1, "surface_cell": {"a": 10.26, "b": 10.87, "gamma": 103.7}}}, "ground_state": {"method": "r²SCAN", "program": "dft", "energy_above_hull_meV_per_atom": 0, "magnetic_order": "antiferromagnetic"}, "notes_on_the_results": {"notes": ["Relaxing moves O atoms by up to 2.3 Å, so the values are of a face that has rearranged, and may no longer end as it was cut.", "The cut breaks 18.5 K–O (2.76 to 3.47 Å) bonds per nm², besides 3.7 Cu–O (2.64 Å) contacts, for the two new faces together.", "The remaining notes are on the crystal's structure and ground state.", "Without a U, the gap in r²SCAN of a compound with moments on an open d shell can be several times too narrow."]}, "run_times": {"this_property": ["The learned potential PET-OMat, first guess at the structure, which DFT may not use (42 atoms): 8 s on 4 vCPUs (AMD EPYC).", "The learned potential PET-OMat, screening and relaxations of candidate slabs, 4 runs: from 4.3 min (at most 96 atoms, 1 face) to 14 min (at most 199 atoms, 9 faces) on 16 vCPUs, summing to 28 min.", "r²SCAN relaxation in a fixed cell, 6 runs (4 k-points, spin-polarised, cell with vacuum): from 71 s (84 atoms, 7 steps) to 5.0 min (126 atoms, 7 steps) on 16 vCPUs, summing to 15 min.", "r²SCAN single point, 12 runs (spin-polarised): from 19 s (42 atoms, 24 k-points) to 2.9 min (126 atoms, 9 k-points, cell with vacuum) on 16 vCPUs, summing to 13 min.", "r²SCAN single point with band energies, 4 runs (spin-polarised): from 13 s (42 atoms, 18 k-points, bands at 1 k-point) to 6.2 min (126 atoms, 9 k-points, bands at 17 k-points, cell with vacuum) on 16 vCPUs, summing to 15 min.", "HSE06 single point with band energies (42 atoms, 18 k-points, bands at 2 k-points, spin-polarised): 74 s on 32 vCPUs (AMD EPYC).", "HSE06 single point, 3 runs (84 atoms, 4 k-points, spin-polarised, cell with vacuum): 6.9 to 11 min each on 16 vCPUs, summing to 26 min.", "Together these used 27 vCPU-hours.", "These runs were for 3 cuts of its faces together."]}}